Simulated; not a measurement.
{"formula": "YFe2SiP", "space_group": "I4mm", "property": "altermagnetism and spin splitting", "method": {"name": "r²SCAN", "program": "dft", "known_error": "Its classing of a given order agreed with a second analysis for all 137 antiferromagnets in our tests, so it is as sure as the calculated order and structure."}, "notes": ["In the calculated order, spins are opposed in half of the Fe–Fe pairs at 2.75 Å and in all at 3.89 Å. The real crystal's pattern can be another.", "The remaining notes are on the crystal's structure and ground state.", "r²SCAN puts the magnetic metals Cr, Fe and Co too low in energy beside many of their compounds, so one that has been made can seem unstable, most of all where that element is among its competing phases.", "r²SCAN can give a metal moments that are too large, or that the real one lacks, and can choose the wrong order."], "caution": "The crystal's structure or ground state is in some doubt; see the notes after the results.", "values": {"is_altermagnet": false, "largest_spin_moment_within_a_sphere_μB": 2.05, "best_other_order_less_best_altermagnet_meV_per_magnetic_atom": -6.2}, "structure": {"cell": {"a": 3.888, "c": 9.782}, "sites": [["Y", "2a", 0, 0, 0], ["Fe", "4b", 0, 0.5, 0.2446], ["Si", "2a", 0, 0, 0.3723], ["P", "2a", 0, 0, 0.6221]], "relaxed_in": "r²SCAN", "starting_structure": "a calculated one from the Open Quantum Materials Database"}, "ground_state": {"method": "r²SCAN", "program": "dft", "energy_above_hull_meV_per_atom": 154, "magnetic_order": "antiferromagnetic"}, "notes_on_the_results": {"notes": ["It isn't an altermagnet, since a translation takes one spin's atoms to the other's, which makes the two spins' bands the same at every k-point. Of the orders that were searched, the best altermagnet lies 6.2 meV per Fe higher.", "The remaining notes are on the crystal's structure and ground state.", "In its magnetic order, a distortion strains the crystal by up to 1.4%, which is averaged out in the structure that is given."]}}